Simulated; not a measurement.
{"material": "amorphous SiO₂/largely crystalline HfO₂ with an oxide layer of 50% Ca and 50% Nb, at 3.6×10¹⁴ cations/cm²", "family": "thinner and thicker dipole layers between amorphous silica and largely crystalline hafnia", "design": {"dopant": "Ca", "codopant": "Nb", "share": 50, "cations": 4}, "added_cations_1e14_per_cm2": {"Ca": 1.81, "Nb": 1.81}, "method": "Learned potentials made this structure. NEP89 quenched the two films, and PET-MAD relaxed them, and then, with every mass set to 25 u, melted the middle of the stack at 5000 K, held it at 3200 K for 4.5 ps, cooled it to 1400 K in 9 ps and then to 100 K, and relaxed it. r²SCAN at 500 eV (PAW, Γ point, dipole correction) then relaxed it for up to 12 steps, towards 0.12 eV/Å. Atoms tagged 0 stayed where the potentials put them, and those tagged 2 moved as one body. The undoped stacks' and crystalline oxides' values were calculated beforehand in the DFT code, with the same PAW files. A threshold shift is the vacuum step of a blank, which is the same stack with a layer of HfO₂, less this stack's. The blank's layer has as many cations as this one. What HSE06 adds to the blank is taken from a blank with eight. No cell was tested for whether bonds still join the silica to the hafnia.", "check_against_measurements": "At this dose the method failed its check. With La, Al and Y, mean shifts from the blank were 0.165 V off, where predicting no shift gives 0.166, though the three came out in the measured order. From the stack with no layer, which wasn't the check's zero, they were 0.05 V off. The measured values were interpolated or scaled from other doses, and the other elements and quantities are unchecked at this one. No measured shift was compared for Ca. No measured shift was compared for Nb.", "limits": "There is no silicon channel, gate metal or fixed charge, and the layer was put at the interface by hand. The potentials have no explicit long-range electrostatics. PET-MAD's energies favour large dipoles more than r²SCAN's do, so it probably exaggerates differences between layers. The slab's free faces can set its gap. The melt's height is fixed by an assumed volume for each oxide, which the added thickness mostly repeats.", "note": "This is one small glass. Its step scatters from glass to glass by 0.6 to 1.2 V, depending on the layer, so only the mean of many is a prediction. A state's shares are as the DFT code divides it among the atoms, and another division would give other shares.", "zero_of_the_shifts": "The blank only adds HfO₂ to HfO₂, which should shift nothing, yet its vacuum step lies 0.21 ± 0.05 V from that of the stack with no layer, for an unknown cause. So the zero of these shifts is unsure by about that much, and those from the blank were mostly more negative than the measured ones.", "threshold_shift_of_all_cells_V": {"mean": -0.224, "standard_error": 0.067, "cells": 128, "mean_from_the_stack_with_no_layer": -0.011}, "r2SCAN": {"vacuum_step_hafnia_less_silica_eV": -0.365, "slab_gap_eV": 3.465, "highest_filled_state_shares": {"O": 0.95, "Si": 0.0, "Hf": 0.04, "Nb": 0.0, "Ca": 0.0}, "lowest_empty_state_shares": {"O": 0.32, "Si": 0.01, "Hf": 0.04, "Nb": 0.62, "Ca": 0.02}, "threshold_shift_V": -0.313, "largest_force_left_eV_per_angstrom": 0.094, "dopants": {"Ca": {"effective_coordination_number": 4.92, "oxygen_bond_angstrom": 2.342, "share_of_its_oxygens_on_Si": 0.62, "share_of_its_oxygens_on_Hf": 0.5}, "Nb": {"effective_coordination_number": 4.13, "oxygen_bond_angstrom": 1.881, "share_of_its_oxygens_on_Si": 0.25, "share_of_its_oxygens_on_Hf": 0.62}}, "Si_O_Si_bridges": 45, "oxygens_on_one_Si": 6, "O_O_bonds": 0}, "structure_from_the_learned_potentials": {"cell_angstrom": [10.5, 10.5, 28.0], "elements": "O Si O Si O O O O O O Si O Si O O O O Si O Si O O O Si O O Si O O O O Si Si Si O O Si O Si O O O O O O O Si Si Si O Si O Si Si O Si O O O O Si O Si Si O O O O O O Si O O Hf O O O O O O O Hf O O Hf O O Hf Hf Hf Hf O O O O O Hf O O O O O Hf O Hf Hf Hf O Hf O Hf Hf O O O Hf O Hf Hf O O O O Hf O O O O O O Hf O O Hf O O Hf O O Hf Hf O O O O O Nb Nb Ca O O O O O Ca", "tags": "10001100010110110101101110011001111100011100111000100111100001000000010011211212221112221112221121211221212112211211211221221222211222112112221111111111111", "positions_angstrom": [[1.742, 3.209, 10.469], [8.499, 0.38, 6.672], [6.005, 5.307, 8.264], [9.253, 5.872, 7.207], [6.486, 3.343, 10.477], [4.32, 5.331, 14.297], [2.183, 1.842, 8.452], [8.112, 10.235, 8.115], [0.698, 2.908, 6.532], [6.907, 8.699, 9.288], [9.8, 2.844, 7.379], [7.47, 6.701, 10.753], [1.021, 1.995, 9.608], [5.594, 0.103, 7.645], [3.041, 4.895, 11.979], [8.382, 0.464, 11.373], [1.512, 9.627, 8.121], [6.84, 0.021, 11.555], [10.091, 1.973, 8.716], [8.186, 7.717, 9.653], [5.195, 6.385, 11.831], [7.318, 10.379, 5.66], [6.151, 0.534, 10.162], [3.956, 5.936, 12.835], [6.166, 1.155, 12.506], [7.854, 5.862, 6.374], [1.434, 7.113, 6.357], [10.24, 9.907, 12.694], [2.893, 8.377, 10.11], [1.994, 0.681, 6.092], [9.397, 4.352, 7.745], [10.043, 8.402, 12.093], [9.899, 0.789, 11.912], [3.242, 3.728, 10.883], [9.428, 7.497, 13.283], [2.694, 9.791, 12.434], [5.011, 2.874, 6.457], [5.503, 6.865, 6.156], [4.252, 7.87, 6.164], [6.488, 8.985, 11.958], [0.965, 7.809, 11.688], [0.541, 0.944, 10.753], [9.069, 6.907, 8.47], [4.816, 9.271, 5.448], [9.24, 8.458, 10.666], [3.18, 7.362, 12.807], [6.504, 7.316, 11.935], [2.5, 8.381, 8.513], [2.096, 2.129, 6.848], [8.59, 2.023, 6.649], [2.481, 8.341, 11.713], [5.71, 4.23, 5.876], [5.738, 3.947, 9.14], [8.245, 7.349, 14.446], [7.038, 6.891, 13.395], [5.78, 2.701, 11.887], [8.416, 5.917, 15.177], [1.685, 7.072, 7.977], [0.053, 6.23, 6.239], [9.991, 10.393, 6.366], [1.025, 9.971, 6.591], [6.333, 3.532, 13.117], [6.66, 10.376, 8.827], [6.28, 5.552, 6.663], [3.852, 8.416, 7.631], [5.303, 1.534, 5.575], [3.381, 3.003, 6.423], [5.571, 2.79, 8.001], [1.128, 8.597, 5.762], [9.827, 2.094, 12.864], [5.718, 0.02, 6.022], [2.946, 6.941, 5.672], [1.299, 2.793, 18.65], [8.233, 9.327, 17.191], [6.454, 9.351, 20.732], [8.276, 2.753, 17.996], [8.262, 7.935, 18.653], [6.451, 4.105, 20.733], [7.914, 8.678, 15.255], [8.204, 3.778, 22.544], [8.203, 9.03, 22.545], [4.701, 5.219, 21.027], [10.014, 8.093, 16.881], [1.116, 0.19, 18.894], [10.008, 1.516, 18.366], [9.952, 9.353, 20.728], [1.21, 1.336, 22.492], [8.202, 10.468, 21.018], [1.338, 4.188, 17.136], [3.098, 1.801, 18.379], [8.002, 4.421, 16.703], [9.955, 1.378, 20.537], [4.704, 1.336, 22.491], [2.95, 4.106, 20.734], [6.569, 0.447, 16.75], [8.193, 0.278, 18.88], [4.704, 10.466, 21.019], [2.816, 0.402, 16.922], [1.2, 3.776, 22.552], [1.155, 7.934, 18.717], [4.419, 10.329, 14.922], [6.453, 6.629, 20.542], [2.952, 7.882, 22.123], [8.085, 5.425, 18.739], [2.952, 2.63, 22.119], [4.564, 4.572, 16.159], [9.953, 2.632, 22.12], [3.275, 8.412, 17.382], [1.19, 9.376, 17.287], [1.198, 9.03, 22.546], [1.202, 5.217, 21.026], [9.952, 6.721, 18.368], [0.92, 4.192, 14.786], [2.955, 1.383, 20.531], [0.208, 2.421, 16.546], [2.866, 6.781, 18.46], [4.698, 3.776, 22.547], [6.501, 6.768, 18.455], [4.683, 9.811, 16.96], [9.956, 4.102, 20.732], [8.195, 1.34, 22.489], [1.266, 5.437, 18.864], [1.209, 6.589, 22.495], [1.201, 10.469, 21.018], [6.108, 8.453, 17.439], [2.957, 6.632, 20.539], [2.951, 9.357, 20.737], [9.952, 6.628, 20.542], [8.204, 6.588, 22.497], [9.984, 5.075, 17.093], [6.506, 1.724, 18.36], [6.451, 1.379, 20.533], [4.704, 9.026, 22.545], [6.453, 7.88, 22.124], [2.861, 5.636, 16.808], [6.162, 3.227, 16.282], [9.953, 7.885, 22.121], [4.68, 5.915, 18.916], [4.737, 0.221, 18.788], [6.45, 2.631, 22.117], [8.204, 5.218, 21.024], [4.703, 6.586, 22.501], [1.65, 9.18, 15.199], [3.147, 3.156, 16.689], [9.899, 0.063, 16.956], [6.26, 5.636, 16.792], [0.094, 2.634, 14.695], [2.64, 10.358, 14.286], [6.701, 1.721, 14.79], [8.666, 3.19, 15.019], [1.625, 1.429, 14.267], [4.18, 4.231, 9.656], [4.845, 2.767, 18.64], [4.178, 2.585, 11.618], [8.182, 4.649, 13.272]]}, "structure_after_r2SCAN": {"cell_angstrom": [10.5, 10.5, 28.0], "elements": "O Si O Si O O O O O O Si O Si O O O O Si O Si O O O Si O O Si O O O O Si Si Si O O Si O Si O O O O O O O Si Si Si O Si O Si Si O Si O O O O Si O Si Si O O O O O O Si O O Hf O O O O O O O Hf O O Hf O O Hf Hf Hf Hf O O O O O Hf O O O O O Hf O Hf Hf Hf O Hf O Hf Hf O O O Hf O Hf Hf O O O O Hf O O O O O O Hf O O Hf O O Hf O O Hf Hf O O O O O Nb Nb Ca O O O O O Ca", "tags": "10001100010110110101101110011001111100011100111000100111100001000000010011211212221112221112221121211221212112211211211221221222211222112112221111111111111", "positions_angstrom": [[1.769, 3.26, 10.459], [8.499, 0.38, 6.672], [6.005, 5.307, 8.264], [9.253, 5.872, 7.207], [6.542, 3.425, 10.436], [4.446, 5.435, 14.077], [2.183, 1.842, 8.452], [8.112, 10.235, 8.115], [0.698, 2.908, 6.532], [6.878, 8.71, 9.262], [9.8, 2.844, 7.379], [7.55, 6.853, 10.807], [1.039, 2.04, 9.604], [5.594, 0.103, 7.645], [2.998, 5.142, 11.814], [8.378, 0.556, 11.258], [1.512, 9.627, 8.121], [6.822, 0.219, 11.503], [10.091, 1.973, 8.716], [8.213, 7.792, 9.611], [5.187, 6.558, 11.65], [7.318, 10.379, 5.66], [6.136, 0.65, 10.09], [3.974, 6.11, 12.702], [6.246, 1.394, 12.451], [7.854, 5.862, 6.374], [1.434, 7.113, 6.357], [10.221, 10.002, 12.611], [2.953, 8.399, 10.066], [1.994, 0.681, 6.092], [9.397, 4.352, 7.745], [10.084, 8.55, 11.908], [9.868, 0.88, 11.853], [3.247, 3.856, 10.88], [9.318, 7.611, 12.97], [2.767, 10.012, 12.2], [5.011, 2.874, 6.457], [5.503, 6.865, 6.156], [4.252, 7.87, 6.164], [6.419, 9.192, 11.842], [1.024, 7.949, 11.629], [0.557, 1.016, 10.75], [9.069, 6.907, 8.47], [4.816, 9.271, 5.448], [9.34, 8.611, 10.453], [3.248, 7.561, 12.775], [6.443, 7.538, 11.843], [2.5, 8.381, 8.513], [2.096, 2.129, 6.848], [8.59, 2.023, 6.649], [2.537, 8.5, 11.659], [5.71, 4.23, 5.876], [5.738, 3.947, 9.14], [8.218, 7.8, 14.21], [6.905, 7.236, 13.356], [5.864, 2.939, 11.895], [8.471, 6.477, 15.061], [1.685, 7.072, 7.977], [0.053, 6.23, 6.239], [9.991, 10.393, 6.366], [1.025, 9.971, 6.591], [6.569, 3.817, 12.998], [6.66, 10.376, 8.827], [6.28, 5.552, 6.663], [3.852, 8.416, 7.631], [5.303, 1.534, 5.575], [3.381, 3.003, 6.423], [5.571, 2.79, 8.001], [1.128, 8.597, 5.762], [9.712, 2.165, 12.806], [5.718, 0.02, 6.022], [2.946, 6.941, 5.672], [1.451, 3.313, 18.234], [8.388, 9.828, 16.796], [6.626, 9.921, 20.264], [8.488, 3.232, 17.658], [8.414, 8.426, 18.218], [6.624, 4.674, 20.266], [8.051, 9.258, 14.799], [8.377, 4.348, 22.077], [8.376, 9.599, 22.077], [4.874, 5.788, 20.559], [10.143, 8.59, 16.432], [1.376, 0.741, 18.397], [10.169, 2.024, 17.94], [10.125, 9.922, 20.261], [1.383, 1.906, 22.024], [8.375, 11.037, 20.551], [1.509, 4.686, 16.715], [3.169, 2.21, 17.857], [8.206, 4.875, 16.375], [10.128, 1.948, 20.07], [4.877, 1.906, 22.024], [3.122, 4.675, 20.266], [6.778, 0.862, 16.317], [8.36, 0.776, 18.423], [4.876, 11.036, 20.552], [2.947, 0.826, 16.313], [1.373, 4.346, 22.084], [1.32, 8.439, 18.246], [4.586, 10.535, 14.478], [6.625, 7.198, 20.074], [3.125, 8.452, 21.656], [8.296, 5.936, 18.32], [3.125, 3.199, 21.651], [4.759, 4.721, 15.979], [10.126, 3.202, 21.652], [3.459, 8.891, 16.95], [1.325, 9.848, 16.824], [1.371, 9.599, 22.078], [1.375, 5.786, 20.559], [10.121, 7.228, 17.916], [1.127, 4.659, 14.317], [3.128, 1.952, 20.064], [0.39, 2.886, 16.132], [3.05, 7.264, 18.006], [4.871, 4.346, 22.08], [6.67, 7.226, 18.001], [4.885, 10.231, 16.477], [10.128, 4.671, 20.265], [8.368, 1.909, 22.021], [1.429, 5.972, 18.415], [1.381, 7.158, 22.028], [1.374, 11.038, 20.551], [6.277, 8.866, 16.939], [3.13, 7.202, 20.072], [3.124, 9.926, 20.269], [10.125, 7.198, 20.074], [8.377, 7.158, 22.03], [10.184, 5.553, 16.677], [6.634, 2.242, 17.833], [6.624, 1.948, 20.065], [4.876, 9.596, 22.077], [6.626, 8.45, 21.656], [3.122, 5.98, 16.465], [6.504, 3.493, 15.975], [10.126, 8.454, 21.653], [4.852, 6.434, 18.502], [4.883, 0.797, 18.262], [6.623, 3.201, 21.649], [8.377, 5.788, 20.557], [4.876, 7.155, 22.034], [1.734, 9.539, 14.793], [3.157, 3.468, 16.181], [10.056, 0.564, 16.517], [6.389, 5.924, 16.49], [0.326, 3.084, 14.306], [2.78, 10.756, 14.0], [7.357, 2.118, 14.441], [8.932, 3.799, 14.659], [1.783, 1.854, 13.8], [4.178, 4.229, 9.61], [4.919, 3.361, 17.96], [4.243, 2.854, 11.74], [8.278, 5.219, 13.006]]}, "run_times": ["melt and quench of 2 cells with the learned potential PET-MAD, 64 runs (155 atoms): 2,238 to 5,243 s each on 4 vCPUs (AMD EPYC, Intel Xeon).", "r²SCAN relaxation, 128 runs (155 atoms): 98 to 640 s each on 16 vCPUs (AMD EPYC, Intel Xeon).", "HSE06 single point, 4 runs (155 atoms): 400 to 647 s each on 16 vCPUs (AMD EPYC)."]}